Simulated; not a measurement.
{"formula": "Y11Ni4In9", "space_group": "Cmmm", "property": "surface energy and work function", "of": {"face": "(1 0 0)", "termination": "2 In (out of Ni2In2), with half a plane of Y at 1.42 Å, Y at 2.35 Å, 2 Ni (out of Ni2In2) at 2.87 Å and 2 In at 3.55 Å beneath it as cut"}, "method": {"name": "r²SCAN on a slab", "program": "dft", "known_error": "In our r²SCAN tests, work functions were 0.2 eV too low on average and up to 0.7 (37 faces of 16 crystals), and five elements' mean surface energies within 21% of measurement; compounds' are untested."}, "notes": ["The slab was started in the crystal's magnetic order, and no other was tried at the face.", "The surface stress is rough: in our test on one face of a metal, it went from 0.8 to 1.9 N/m with the mesh and the thickness.", "The cut isn't flat, but goes round some atoms.", "The cut breaks 30.5 Y–In (3.20 to 3.44 Å) and 7.6 Y–Y (3.52 to 3.57 Å) bonds per nm², for the two new faces together.", "The slab is bare and stoichiometric. A learned potential (PET-OMat) chose its cut and starting positions, from which r²SCAN relaxed it. A reconstruction may have been missed, and no other thickness was tried."], "structure": {"cell": {"a": 14.408, "b": 21.645, "c": 3.638}, "sites": [["Y", "2a", 0, 0, 0], ["Y", "4g", 0.3124, 0, 0], ["Y", "4i", 0, 0.1611, 0], ["Y", "4i", 0, 0.3746, 0], ["Y", "8p", 0.2477, 0.1686, 0], ["Ni", "8q", 0.1522, 0.3987, 0.5], ["In", "2c", 0.5, 0, 0.5], ["In", "8q", 0.1044, 0.2642, 0.5], ["In", "8q", 0.149, 0.0707, 0.5]], "relaxed_in": "r²SCAN", "starting_structure": "a calculated one from the Materials Project", "slab": {"atoms": 48, "thickness_A": 14.4, "surface_cell": {"a": 3.64, "b": 21.64, "gamma": 90.0}}}, "values": {"surface_energy_J_per_m2": 1.27, "work_function_eV": 3.78, "tensile_surface_stress_averaged_over_directions_N_per_m": 0.4, "outer_atoms_move_out_from_slab_middle_A": {"In": -0.19}}, "ground_state": {"method": "r²SCAN", "program": "dft", "energy_above_hull_meV_per_atom": 0, "magnetic_order": "none"}, "notes_on_the_results": {"notes": ["Another cut of this face gives 1.25 J/m²."]}, "run_times": {"this_property": ["The learned potential PET-OMat, first guess at the structure, which DFT may not use (24 atoms): 12 s on 4 vCPUs (AMD EPYC).", "The learned potential PET-OMat, screening and relaxations of candidate slabs, 3 runs (at most 96 atoms): from 60 s (1 face) to 3.4 min (11 faces) on 16 vCPUs (AMD EPYC), summing to 5.6 min.", "r²SCAN relaxation in a fixed cell, 7 runs (spin-polarised, cell with vacuum, 5 steps): from 96 s (24 atoms, 30 k-points) to 13 min (48 atoms, 20 k-points) on 16 vCPUs, summing to 35 min.", "r²SCAN relaxation in a fixed cell (24 atoms, 30 k-points, spin-polarised, cell with vacuum, 4 steps): 13 min on 4 vCPUs (Intel Xeon 6975P-C).", "r²SCAN single point, 4 runs (24 atoms): from 2.8 min (405 k-points) to 16 min (75 k-points, spin-polarised, cell with vacuum) on 4 vCPUs, summing to 42 min.", "r²SCAN single point, 9 runs (spin-polarised): from 95 s (24 atoms, 60 k-points, cell with vacuum) to 22 min (48 atoms, 30 k-points, cell with vacuum) on 16 vCPUs, summing to 62 min.", "Together these used 31 vCPU-hours.", "These runs were for 7 cuts of its faces together."]}}